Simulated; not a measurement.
{"defect": "Ta in place of Hf", "place": "0.1 Å into the amorphous HfO₂ from interface 2, amorphous HfO₂ over amorphous SiO₂", "stack": "amorphous HfO₂ on amorphous SiO₂", "series": ["an impurity on one Hf site of amorphous HfO₂ (at atom Hf21) in a stack of amorphous HfO₂ on amorphous SiO₂, by its element"], "model": "The clean cell has 225 atoms and is 11.0 × 11.0 Å in the plane. It repeats 12 Å of amorphous HfO₂ and 12 Å of amorphous SiO₂, with no vacuum. The periodic stack has 12 Å of amorphous HfO₂ and 12 Å of amorphous SiO₂, with two abrupt interfaces and no hydrogen. Both glasses were melted and quenched together, with walls to keep their cations from mixing, on the learned potential NEP89, and then annealed on the learned potential PET-MAD, while a restraint kept the layers from polarising along the normal. This one was chosen from 12 that r²SCAN relaxed, by their energies, gaps, built-in fields and odd coordinations. r²SCAN aged it by keeping whichever of 441 local disturbances lowered it, and relaxed its atoms and its period at a fixed area. It is one model of many possible local structures.", "method": "Plane-wave PAW DFT in our DFT code, with waves that fade out about a cutoff of 510 eV and end at 561, the one k-point (¼, ¼, ¼) and 0.01 eV of Gaussian smearing. The meta-GGA r²SCAN and the screened hybrid HSE06 each relaxed all the atoms, at a fixed lattice. The learned potential PET-MAD, which knows no charge, relaxed 40 starts near this site and proposed 12 forms. Rough neutral single points, and then the relaxed states' orbitals, suggested which charges could be stable with the Fermi level between about -0.5 and 7.0 eV on HSE06's scale below. No charge past ±4 was tried, nor past ±2 in a cell that differs from the clean one only by an O atom or an added H. r²SCAN relaxed the likeliest forms, and some that were built by rule, with the charge +1, 0, −1, −2, −3 or −4. In each charge that it held, it also relaxed any new form among the lowest two that another learned potential found from those forms and 32 or more distortions. That search had two rounds, whose starts and forms are counted together, repeats included. The second had more and other distortions, and handed up to twice as many forms to r²SCAN. HSE06 relaxed the lowest of them and further starts, with the charge +1, 0, −1, −2, −3 or −4. Each charge's lowest state was then solved again, in every functional, with a free spin and a search for lower electronic states. A charge counts only if it stays at the defect. Its periodic images are removed by this study's own solution of Komsa and Pasquarello's model, with a Gaussian charge and a fitted dipole between layers of calculated permittivity, lined up at the far atoms. As a check, HSE06 relaxed each state again in a cell of twice the area, without that search. A layer's band edges are calculated apart, in the same functional on a k-mesh, and lined up by the potential at its inner atoms. They are the bulk material's, and lack a thin layer's confinement, though a monolayer's are those of the lone sheet. A crystal's have r²SCAN's shift from spin–orbit coupling, which nothing else has, and a glass's lie in the tails of its bands. No energy has vibrations or temperature.", "known_errors": "Against 10 measured levels of dangling bonds at Si and SiC under SiO₂, HSE06 was 0.58 eV off on average (28% of the gap). That failed our check, as it did no better between like cases than predicting no change. On Si its +1/0 levels were on average 0.31 eV too low (28%), and its 0/−1 levels 0.13 eV too high (12%). On SiC those of a C adatom over a second-layer C, which may not be the measured centre, were 2.01 eV too high (62%). Against 46 measured levels of main-group defects in bulk crystals, placed in the middle of such stacks' channels, HSE06 gave a value for 43, and was 0.13 eV off on average (7% of the gap). That missed our marks, but beat predicting no change between like cases. Against 24 measured levels of transition metals placed likewise, HSE06 was 0.18 eV off on average (13% of the gap). That passed our check. Against 9 measured levels in insulators, which are less surely assigned, HSE06 gave a value for 7, and was 0.54 eV off on average (8% of the insulator's calculated gap), mostly too low. That missed our marks, but beat predicting no change between like cases. Against 36 measured valence offsets at insulators, HSE06 was 0.73 eV off on average (36% of their size), mostly too low. That missed our marks, but beat predicting no change between like cases. HSE06's isotropic hyperfine couplings were a median of 22% from 9 measured ones. That missed our marks, but beat predicting no change between like cases. This stack's HSE06 barrier for holes from amorphous HfO₂ into amorphous SiO₂, as a mean over its interfaces, is 0.37 eV (36%) under the median of 2 laboratories' measurements. A 4×4 k-mesh moved r²SCAN's formation energies of seven defects by up to 0.03 eV (about 1%) in a stack on Si that is 12 Å wide, and a Si vacancy's by 0.18 eV (about 5%) in one of 11 Å. The search for forms had one round unless the method says two, and it can miss a lower one, above all in a glass. After one round, a harder search put some charge over 0.1 eV lower in r²SCAN in 18 of 70 random defects, by 0.55 eV on average (19% of those formation energies) and up to 1.3. After two, a third round did so in 8 of 50 others, by 0.47 eV on average (23% of those formation energies) and up to 1.0. A state with fewer than two unpaired electrons had our DFT code's light search for lower electronic states, and its standard one lowered none of 180 such states. In 139 defects, VASP's r²SCAN levels on the same structures differed by 0.02 eV on average (0.8% of the first layer's HSE06 gap).", "notes": ["In HSE06 these atoms have left their sites in the clean stack, by up to 3.6 Å: in charge +1, 0 and −1, O216; in charge −2 and −3, O170; in charge −4, O170 and O187. The energies and levels of such a charge include that rearrangement.", "In HSE06's charge −2, −3 and −4 the stack has rebonded well beyond the defect, and an atom over 5 Å away has moved by over 1 Å. Its energy and levels include that rearrangement.", "In HSE06's charge −2, −3 and −4 the atoms that have moved or rebonded reach nearly or right across the cell, so that form may need its own periodic images. ", "A level within about 1 eV of an edge of amorphous HfO₂ may be that of a carrier which the glass traps by itself, beside the defect."], "conventions": "Edges, levels and orbitals count from each functional's own valence edge of amorphous HfO₂, where that layer comes nearest to the defect. A formation energy has the Fermi level there, and exchanges atoms with bcc Ta and hcp Hf. A solid element has its r²SCAN structure, a dense k-mesh, and no spin unless it's Cr, Mn, Fe, Co or Ni. A hybrid's energy for a metal is a doubtful zero, as the program often warned there of an unstable state, and its search lowered Co and Ni by 0.1 to 0.3 eV an atom. Atoms keep their numbers in the clean stack. The near atoms' places count from the defect's centre, with z across the layers. Each is at its periodic image nearest that, so a bond may cross the cell's edge. An IAO charge is an atom's charge in our DFT code's intrinsic atomic orbitals. A distortion includes any shift of whole layers against each other, which so small a cell can exaggerate.", "the_site_in_the_clean_stack_in_HSE06": {"atoms": [{"atom": "Hf21", "bonds_angstrom": ["O 2.034", "O 2.037", "O 2.109", "O 2.109", "O 2.209", "O 2.269", "O 2.329"], "iao_charge": 1.64}]}, "band_edges_eV": {"HSE06": {"amorphous HfO₂": {"valence": 0.0, "conduction": 5.55}, "amorphous SiO₂": {"valence": -0.46, "conduction": 7.01}}, "HISS": {"amorphous HfO₂": {"valence": 0.0, "conduction": 6.36}, "amorphous SiO₂": {"valence": -0.58, "conduction": 7.96}}, "TASK": {"amorphous HfO₂": {"valence": 0.0, "conduction": 5.32}, "amorphous SiO₂": {"valence": -0.48, "conduction": 8.02}}, "r²SCAN": {"amorphous HfO₂": {"valence": 0.0, "conduction": 4.44}, "amorphous SiO₂": {"valence": -0.39, "conduction": 5.98}}}, "lowest held charges as the Fermi level rises through the gap of amorphous HfO₂": {"HSE06": ["+1", "−1", "−3", "−4"], "HISS": ["+1", "−1", "−3"], "TASK": ["+1", "−1", "−3", "−4"], "r²SCAN": ["+1", "−1", "−3"]}, "charge_transition_levels": [{"charges": "+1/0", "eV": {"HSE06": 4.36, "HISS": 4.82, "TASK": 3.87, "r²SCAN": 3.61}, "against amorphous HfO₂": {"in the gap": ["HSE06", "HISS", "TASK", "r²SCAN"]}, "in_HSE06": {"both_charges_can_be_the_lowest": false, "note": "The two charges differ in their bonds, so the distortion and any relaxation energy include that rebonding, which may have a barrier.", "from the edges of amorphous HfO₂, eV": {"over_valence": 4.36, "under_conduction": 1.19}, "from the edges of amorphous SiO₂, eV": {"over_valence": 4.83, "under_conduction": 2.64}, "at the fixed atoms of charge +1": {"vertical_level_eV": 5.65, "relaxation_energy_eV": 1.28}, "at the fixed atoms of charge 0": {"vertical_level_eV": 3.01, "relaxation_energy_eV": 1.36}, "eV in a cell of twice the area": 4.38}}, {"charges": "+1/−1", "eV": {"HSE06": 4.16, "HISS": 4.82, "TASK": 3.84, "r²SCAN": 3.4}, "against amorphous HfO₂": {"in the gap": ["HSE06", "HISS", "TASK", "r²SCAN"]}, "in_HSE06": {"both_charges_can_be_the_lowest": true, "mass_weighted_distortion_angstrom_root_u": 18.4, "note": "The two charges differ in their bonds, so the distortion and any relaxation energy include that rebonding, which may have a barrier.", "from the edges of amorphous HfO₂, eV": {"over_valence": 4.16, "under_conduction": 1.39}, "from the edges of amorphous SiO₂, eV": {"over_valence": 4.63, "under_conduction": 2.85}, "eV in a cell of twice the area": 4.25}}, {"charges": "0/−1", "eV": {"HSE06": 3.96, "HISS": 4.81, "TASK": 3.81, "r²SCAN": 3.2}, "against amorphous HfO₂": {"in the gap": ["HSE06", "HISS", "TASK", "r²SCAN"]}, "in_HSE06": {"both_charges_can_be_the_lowest": false, "mass_weighted_distortion_angstrom_root_u": 16.2, "note": "The two charges differ in their bonds, so the distortion and any relaxation energy include that rebonding, which may have a barrier.", "from the edges of amorphous HfO₂, eV": {"over_valence": 3.96, "under_conduction": 1.59}, "from the edges of amorphous SiO₂, eV": {"over_valence": 4.43, "under_conduction": 3.05}, "at the fixed atoms of charge −1": {"vertical_level_eV": 1.68, "relaxation_energy_eV": 2.28}, "eV in a cell of twice the area": 4.11}}, {"charges": "−1/−2", "eV": {"HSE06": 4.87, "HISS": 5.37, "TASK": 4.1, "r²SCAN": 3.98}, "against amorphous HfO₂": {"in the gap": ["HSE06", "HISS", "TASK", "r²SCAN"]}, "in_HSE06": {"both_charges_can_be_the_lowest": false, "mass_weighted_distortion_angstrom_root_u": 33.3, "note": "The two charges differ in their bonds, so the distortion and any relaxation energy include that rebonding, which may have a barrier.", "from the edges of amorphous HfO₂, eV": {"over_valence": 4.87, "under_conduction": 0.68}, "from the edges of amorphous SiO₂, eV": {"over_valence": 5.34, "under_conduction": 2.13}, "at the fixed atoms of charge −1": {"vertical_level_eV": 5.97, "relaxation_energy_eV": 1.09}, "at the fixed atoms of charge −2": {"vertical_level_eV": 2.35, "relaxation_energy_eV": 2.53}}}, {"charges": "−1/−3", "eV": {"HSE06": 4.75, "HISS": 5.29, "TASK": 4.04, "r²SCAN": 3.91}, "against amorphous HfO₂": {"in the gap": ["HSE06", "HISS", "TASK", "r²SCAN"]}, "in_HSE06": {"both_charges_can_be_the_lowest": true, "mass_weighted_distortion_angstrom_root_u": 33.7, "note": "The two charges differ in their bonds, so the distortion and any relaxation energy include that rebonding, which may have a barrier.", "from the edges of amorphous HfO₂, eV": {"over_valence": 4.75, "under_conduction": 0.81}, "from the edges of amorphous SiO₂, eV": {"over_valence": 5.21, "under_conduction": 2.26}}}, {"charges": "−2/−3", "eV": {"HSE06": 4.62, "HISS": 5.22, "TASK": 3.97, "r²SCAN": 3.84}, "against amorphous HfO₂": {"in the gap": ["HSE06", "HISS", "TASK", "r²SCAN"]}, "in_HSE06": {"both_charges_can_be_the_lowest": false, "mass_weighted_distortion_angstrom_root_u": 2.6, "from the edges of amorphous HfO₂, eV": {"over_valence": 4.62, "under_conduction": 0.93}, "from the edges of amorphous SiO₂, eV": {"over_valence": 5.08, "under_conduction": 2.39}, "at the fixed atoms of charge −2": {"vertical_level_eV": 5.61, "relaxation_energy_eV": 0.99}, "at the fixed atoms of charge −3": {"vertical_level_eV": 3.58, "relaxation_energy_eV": 1.04}}}, {"charges": "−3/−4", "eV": {"HSE06": 5.5, "HISS": 6.47, "TASK": 5.07, "r²SCAN": 4.62}, "against amorphous HfO₂": {"in the gap": ["HSE06", "TASK"], "over the conduction edge": ["HISS", "r²SCAN"]}, "in_HSE06": {"both_charges_can_be_the_lowest": true, "mass_weighted_distortion_angstrom_root_u": 19.1, "note": "The two charges differ in their bonds, so the distortion and any relaxation energy include that rebonding, which may have a barrier.", "from the edges of amorphous HfO₂, eV": {"over_valence": 5.5, "under_conduction": 0.05}, "from the edges of amorphous SiO₂, eV": {"over_valence": 5.97, "under_conduction": 1.5}, "at the fixed atoms of charge −4": {"vertical_level_eV": 3.77, "relaxation_energy_eV": 1.74}}}], "U = E(q+1) + E(q−1) − 2E(q), in eV, by q": {"0": {"HSE06": -0.4, "HISS": -0.01, "TASK": -0.05, "r²SCAN": -0.41}, "−1": {"HSE06": 0.91, "HISS": 0.55, "TASK": 0.29, "r²SCAN": 0.78}, "−2": {"HSE06": -0.25, "HISS": -0.15, "TASK": -0.13, "r²SCAN": -0.13}, "−3": {"HSE06": 0.88, "HISS": 1.25, "TASK": 1.1, "r²SCAN": 0.77}}, "charge_states": [{"charge": "+1", "formation_energy_eV": {"HSE06": -1.13, "HISS": -1.65, "r²SCAN": -0.3}, "in_HSE06": {"net_spin_moment_mu_B": 0, "atoms": [{"atom": "Ta226", "bonds_angstrom": {"O62": 1.892, "O170": 1.905, "O115": 1.958, "O85": 2.148, "O102": 2.158, "O187": 2.161, "O208": 2.183}, "iao_charge": 1.92}, {"atom": "Hf2", "bonds_angstrom": {"O103": 2.029, "O120": 2.034, "O97": 2.074, "O108": 2.101, "O105": 2.125, "O211": 2.158}, "iao_charge": 1.54, "iao_charge_in_the_clean_stack": 1.54}, {"atom": "O89", "bonds_angstrom": {"Hf26": 2.072, "Hf28": 2.126, "Hf31": 2.217}, "bond_angles_degrees": [105.0, 108.0, 142.2], "iao_charge": -0.79, "iao_charge_in_the_clean_stack": -0.8}, {"atom": "Hf5", "bonds_angstrom": {"O183": 2.043, "O218": 2.084, "O63": 2.099, "O214": 2.18, "O213": 2.223, "O54": 2.233, "O212": 2.254}, "iao_charge": 1.62, "iao_charge_in_the_clean_stack": 1.62}, {"atom": "O170", "bonds_angstrom": {"Si138": 1.633, "Ta226": 1.905}, "bond_angles_degrees": [147.2], "iao_charge": -0.83, "iao_charge_in_the_clean_stack": -0.86}, {"atom": "Hf28", "bonds_angstrom": {"O75": 1.985, "O183": 2.018, "O92": 2.041, "O115": 2.066, "O89": 2.126, "O212": 2.425}, "iao_charge": 1.6, "iao_charge_in_the_clean_stack": 1.59}, {"atom": "O216", "bonds_angstrom": {"Si150": 1.582, "Hf22": 2.04}, "bond_angles_degrees": [146.3], "iao_charge": -0.89, "iao_charge_in_the_clean_stack": -0.91}, {"atom": "O62", "bonds_angstrom": {"Si132": 1.634, "Ta226": 1.892}, "bond_angles_degrees": [134.0], "iao_charge": -0.79, "iao_charge_in_the_clean_stack": -0.88}], "new_bonds_angstrom": {"Hf15–O115": 2.83, "Hf16–O225": 2.49, "Hf22–O216": 2.04, "O59–Si150": 1.71, "O62–Ta226": 1.89, "O85–Ta226": 2.15, "O102–Ta226": 2.16, "O115–Ta226": 1.96, "O170–Ta226": 1.91, "O187–Ta226": 2.16, "O208–Ta226": 2.18}, "broken_bonds_angstrom": {"Hf2–O89": 2.87, "Hf5–O170": 3.06, "Hf28–O216": 3.16, "O62–Si150": 3.36}, "largest_move_of_a_host_atom_angstrom": {"within 5 Å": 1.29, "beyond": 0.74}, "localised_orbitals": [{"eV": 5.16, "spin": "both", "filling": 0.0, "share_on_the_near_atoms": 0.91, "largest_shares": {"Ta226": 0.55, "O170": 0.08}}, {"eV": 5.8, "spin": "both", "filling": 0.0, "share_on_the_near_atoms": 0.52, "largest_shares": {"Ta226": 0.26, "Hf31": 0.07, "O62": 0.05, "O170": 0.04}}], "included_correction_for_periodic_images_eV": 0.06, "near_atoms_angstrom": {"Ta226": [0.03, 0.03, 0.01], "O62": [-1.1, 0.04, -1.51], "O170": [1.8, -0.17, -0.65], "O115": [-1.46, 0.19, 1.27], "O208": [-0.07, -2.05, -0.63], "O102": [0.62, -1.36, 1.54], "O85": [-0.36, 2.14, -0.21], "O187": [0.73, 1.19, 1.69], "Hf31": [-1.09, 2.28, 1.96], "Si132": [-2.61, 0.59, -1.8], "Hf15": [0.45, -0.33, 3.29], "Si138": [2.82, -1.0, -1.63], "Si150": [-1.26, -3.16, -0.5], "Hf16": [1.28, -3.1, 0.77], "Si146": [-1.47, 3.11, -0.91], "O75": [-3.53, 0.06, -0.59], "O216": [-1.87, -2.91, 0.94], "Hf28": [-3.48, -0.23, 1.37], "O63": [2.59, 0.13, 2.83], "O103": [-0.73, 1.22, 3.79], "O54": [3.67, 1.59, 0.86], "O214": [3.07, -2.5, 1.3], "O89": [-3.12, 1.55, 2.48], "Hf5": [4.02, -0.54, 1.44], "O213": [4.07, -1.3, -0.64], "O92": [-3.09, -1.63, 2.81], "Hf22": [-1.66, -3.22, 2.95], "O105": [-1.8, 3.54, 3.38], "O183": [-5.29, 0.53, 1.85], "O218": [4.37, -1.46, 3.28], "O212": [-5.21, -1.93, 1.29], "Hf2": [-1.99, 2.21, 5.03], "Hf26": [-5.0, 2.2, 3.07], "O108": [-2.88, 0.42, 5.67], "O120": [-0.7, 1.93, 6.58], "O211": [-4.12, 2.57, 5.05], "O97": [-1.86, 4.14, 5.78]}}, "change of HSE06's formation energy in a cell of twice the area, eV": -0.1, "higher_forms_without_the_electronic_search": {"r²SCAN": [{"eV_higher": 0.43, "net_spin_moment_mu_B": 0, "new_bonds_angstrom": {"O62–Ta226": 2.25, "O85–Ta226": 1.97, "O102–Ta226": 2.12, "O115–Ta226": 1.97, "O170–Ta226": 1.93, "O187–Ta226": 2.04, "O208–Ta226": 2.22}, "broken_bonds_angstrom": {"Hf31–O85": 2.88}}]}}, {"charge": "0", "formation_energy_eV": {"HSE06": 3.23, "HISS": 3.17, "r²SCAN": 3.31}, "in_HSE06": {"net_spin_moment_mu_B": 1, "atoms": [{"atom": "Ta226", "bonds_angstrom": {"O62": 1.91, "O115": 2.003, "O170": 2.08, "O208": 2.197, "O102": 2.237, "O187": 2.239, "O85": 2.257}, "iao_charge": 1.62}, {"atom": "Hf28", "bonds_angstrom": {"O75": 1.989, "O183": 2.027, "O115": 2.037, "O92": 2.043, "O89": 2.147, "O212": 2.472}, "iao_charge": 1.6, "iao_charge_in_the_clean_stack": 1.59}, {"atom": "O216", "bonds_angstrom": {"Si150": 1.58, "Hf22": 2.05}, "bond_angles_degrees": [143.7], "iao_charge": -0.89, "iao_charge_in_the_clean_stack": -0.91}, {"atom": "O62", "bonds_angstrom": {"Si132": 1.632, "Ta226": 1.91}, "bond_angles_degrees": [130.5], "iao_charge": -0.81, "iao_charge_in_the_clean_stack": -0.88}, {"atom": "Si150", "bonds_angstrom": {"O216": 1.58, "O96": 1.59, "O208": 1.624, "O59": 1.712}, "bond_angles_degrees": [92.9, 106.5, 110.1, 110.4, 113.8, 121.1], "iao_charge": 1.74, "iao_charge_in_the_clean_stack": 1.74}], "new_bonds_angstrom": {"Hf16–O170": 2.62, "Hf16–O225": 2.73, "Hf22–O216": 2.05, "O59–Si150": 1.71, "O62–Ta226": 1.91, "O85–Ta226": 2.26, "O102–Ta226": 2.24, "O115–Ta226": 2.0, "O170–Ta226": 2.08, "O187–Ta226": 2.24, "O208–Ta226": 2.2}, "broken_bonds_angstrom": {"Hf28–O216": 3.24, "O62–Si150": 3.46}, "largest_move_of_a_host_atom_angstrom": {"within 5 Å": 1.36, "beyond": 0.55}, "hirshfeld_spins": {"Ta226": 0.78}, "hyperfine_couplings_MHz": [{"atom": "Ta226", "isotope": "Ta-181", "isotropic": 206.8, "principal_values": [86.0, 229.4, 305.1]}, {"atom": "Hf16", "isotope": "Hf-177", "isotropic": 11.9, "principal_values": [10.7, 11.6, 13.4]}, {"atom": "O85", "isotope": "O-17", "isotropic": -5.0, "principal_values": [-11.0, -2.4, -1.5]}, {"atom": "O115", "isotope": "O-17", "isotropic": 0.0, "principal_values": [-9.2, 4.4, 5.0]}], "localised_orbitals": [{"eV": 3.64, "spin": "up", "filling": 1.0, "share_on_the_near_atoms": 0.96, "largest_shares": {"Ta226": 0.65}}], "included_correction_for_periodic_images_eV": 0.0, "near_atoms_angstrom": {"Ta226": [0.0, 0.0, 0.0], "O62": [-1.08, 0.09, -1.58], "O115": [-1.5, 0.4, 1.27], "O170": [1.97, -0.64, -0.19], "O208": [-0.02, -2.09, -0.68], "O102": [0.4, -1.41, 1.69], "O187": [0.76, 1.2, 1.74], "O85": [-0.32, 2.23, -0.19], "Hf31": [-1.01, 2.35, 1.93], "Si132": [-2.6, 0.64, -1.79], "Hf16": [1.29, -2.95, 0.82], "Hf15": [0.46, -0.27, 3.35], "Si138": [2.88, -1.03, -1.48], "Si150": [-1.19, -3.2, -0.5], "O75": [-3.51, 0.1, -0.58], "Si146": [-1.44, 3.16, -0.89], "O216": [-1.85, -2.93, 0.91], "Hf28": [-3.45, -0.15, 1.39], "O89": [-3.15, 1.58, 2.62], "O92": [-3.03, -1.59, 2.78], "O96": [-2.24, -3.49, -1.66], "O59": [-0.07, -4.49, -0.39], "Hf22": [-1.6, -3.17, 2.93], "O183": [-5.3, 0.54, 1.83], "O212": [-5.18, -1.92, 1.3]}}, "change of HSE06's formation energy in a cell of twice the area, eV": -0.07, "higher_forms_without_the_electronic_search": {"HSE06": [{"eV_higher": 0.04, "net_spin_moment_mu_B": 1, "new_bonds_angstrom": {"O62–Ta226": 2.33, "O85–Ta226": 2.04, "O102–Ta226": 2.17, "O115–Ta226": 2.01, "O170–Ta226": 2.02, "O187–Ta226": 2.08, "O208–Ta226": 2.28}}], "r²SCAN": [{"eV_higher": 0.07, "net_spin_moment_mu_B": 1, "new_bonds_angstrom": {"O62–Ta226": 2.34, "O85–Ta226": 2.03, "O102–Ta226": 2.18, "O115–Ta226": 2.01, "O170–Ta226": 2.02, "O187–Ta226": 2.08, "O208–Ta226": 2.29}}, {"eV_higher": 0.15, "net_spin_moment_mu_B": 1, "new_bonds_angstrom": {"Hf16–O170": 2.67, "Hf22–O216": 2.21, "O62–Ta226": 1.96, "O75–Si150": 1.72, "O85–Ta226": 2.21, "O102–Ta226": 2.25, "O115–Ta226": 2.06, "O170–Ta226": 2.04, "O187–Ta226": 2.13, "O208–Ta226": 2.24}, "broken_bonds_angstrom": {"O62–Si150": 3.03}}, {"eV_higher": 0.26, "net_spin_moment_mu_B": 1, "new_bonds_angstrom": {"Hf15–O115": 2.54, "Hf35–O55": 2.31, "Hf37–O186": 2.53, "O62–Ta226": 2.18, "O85–Ta226": 2.03, "O115–Ta226": 2.02, "O170–Ta226": 1.86, "O187–Ta226": 2.08, "O208–Ta226": 2.22}, "broken_bonds_angstrom": {"Hf5–O170": 3.63, "Hf15–O55": 3.2, "Hf28–O212": 2.84, "Hf35–O43": 3.15, "Hf37–O184": 3.21}}, {"eV_higher": 0.53, "net_spin_moment_mu_B": 1, "new_bonds_angstrom": {"Hf13–O70": 2.35, "Hf16–O216": 2.37, "Hf22–O216": 2.05, "O62–Ta226": 1.93, "O85–Ta226": 2.12, "O102–Ta226": 2.13, "O115–Ta226": 1.96, "O170–Ta226": 1.94, "O187–Ta226": 2.16, "O208–Ta226": 2.15}, "broken_bonds_angstrom": {"Hf22–O102": 3.11, "Hf28–O216": 3.72, "O62–Si150": 2.86}}, {"eV_higher": 0.85, "net_spin_moment_mu_B": 1, "new_bonds_angstrom": {"Hf22–O216": 2.14, "O62–Ta226": 1.91, "O85–Ta226": 2.14, "O102–Ta226": 2.15, "O115–Ta226": 1.95, "O170–Ta226": 1.95, "O187–Ta226": 2.12, "O208–Ta226": 2.24}, "broken_bonds_angstrom": {"O62–Si150": 2.8}}]}}, {"charge": "−1", "formation_energy_eV": {"HSE06": 7.19, "HISS": 7.99, "r²SCAN": 6.5}, "in_HSE06": {"net_spin_moment_mu_B": 0, "atoms": [{"atom": "Ta226", "bonds_angstrom": {"O62": 1.912, "O170": 1.935, "O115": 1.987, "O102": 2.113, "O208": 2.139, "O187": 2.261, "O85": 2.323}, "iao_charge": 1.75}, {"atom": "Hf5", "bonds_angstrom": {"O183": 2.061, "O218": 2.076, "O213": 2.107, "O63": 2.136, "O212": 2.18, "O54": 2.242, "O214": 2.369}, "iao_charge": 1.6, "iao_charge_in_the_clean_stack": 1.62}, {"atom": "O170", "bonds_angstrom": {"Si138": 1.618, "Ta226": 1.935}, "bond_angles_degrees": [146.6], "iao_charge": -0.84, "iao_charge_in_the_clean_stack": -0.86}, {"atom": "Hf28", "bonds_angstrom": {"O115": 1.992, "O75": 2.013, "O183": 2.045, "O92": 2.073, "O89": 2.223, "O212": 2.809, "Si150": 3.029}, "iao_charge": 1.46, "iao_charge_in_the_clean_stack": 1.59}, {"atom": "O216", "bonds_angstrom": {"Si150": 1.639, "Hf22": 2.039, "Hf16": 2.264}, "bond_angles_degrees": [96.6, 101.1, 133.8], "iao_charge": -0.84, "iao_charge_in_the_clean_stack": -0.91}, {"atom": "Hf31", "bonds_angstrom": {"O105": 2.043, "O115": 2.072, "O187": 2.107, "O203": 2.149, "O223": 2.2, "O85": 2.222, "O103": 2.246}, "iao_charge": 1.57, "iao_charge_in_the_clean_stack": 1.58}, {"atom": "O89", "bonds_angstrom": {"Hf26": 1.976, "Hf28": 2.223, "Hf2": 2.306}, "bond_angles_degrees": [103.8, 106.6, 146.7], "iao_charge": -0.79, "iao_charge_in_the_clean_stack": -0.8}, {"atom": "O62", "bonds_angstrom": {"Si132": 1.638, "Ta226": 1.912}, "bond_angles_degrees": [130.2], "iao_charge": -0.8, "iao_charge_in_the_clean_stack": -0.88}], "new_bonds_angstrom": {"Hf16–O216": 2.26, "Hf22–O216": 2.04, "O62–Ta226": 1.91, "O85–Ta226": 2.32, "O102–Ta226": 2.11, "O115–Ta226": 1.99, "O170–Ta226": 1.94, "O187–Ta226": 2.26, "O208–Ta226": 2.14}, "broken_bonds_angstrom": {"Hf5–O170": 3.05, "Hf28–O216": 3.71, "Hf31–O89": 2.9, "O62–Si150": 2.82}, "largest_move_of_a_host_atom_angstrom": {"within 5 Å": 1.73, "beyond": 0.36}, "localised_orbitals": [{"eV": 2.25, "spin": "both", "filling": 1.0, "share_on_the_near_atoms": 0.8, "largest_shares": {"Si150": 0.35, "Ta226": 0.09, "Hf28": 0.09, "O208": 0.08}}, {"eV": 5.85, "spin": "both", "filling": 0.0, "share_on_the_near_atoms": 0.78, "largest_shares": {"Ta226": 0.36, "Si150": 0.13, "Hf28": 0.1}}, {"eV": 6.36, "spin": "both", "filling": 0.0, "share_on_the_near_atoms": 0.46, "largest_shares": {"Ta226": 0.23, "O62": 0.04}}], "included_correction_for_periodic_images_eV": 0.11, "near_atoms_angstrom": {"Ta226": [-0.16, 0.06, 0.04], "O170": [1.7, -0.15, -0.47], "O62": [-1.17, 0.26, -1.57], "O208": [-0.14, -1.95, -0.69], "O102": [0.23, -1.23, 1.67], "O115": [-1.55, 0.82, 1.24], "O187": [0.81, 1.26, 1.7], "O85": [-0.2, 2.36, -0.24], "Si150": [-1.74, -2.14, -0.18], "Si138": [2.75, -0.84, -1.48], "Hf16": [0.86, -3.1, 0.8], "Hf31": [-0.78, 2.63, 1.89], "Si132": [-2.67, 0.87, -1.8], "Hf15": [0.48, -0.2, 3.35], "Hf28": [-3.33, -0.07, 1.34], "O216": [-1.39, -3.21, 1.01], "Si146": [-1.33, 3.31, -0.92], "O75": [-3.62, 0.45, -0.58], "O63": [2.59, 0.09, 2.85], "O214": [2.8, -2.6, 1.1], "O103": [-0.65, 1.39, 3.76], "O54": [3.77, 1.55, 0.86], "O213": [4.04, -1.24, -0.57], "Hf5": [4.03, -0.61, 1.44], "O223": [-2.06, 3.78, 0.52], "O92": [-3.04, -1.66, 2.63], "O203": [0.96, 3.75, 2.46], "O89": [-3.22, 1.47, 2.95], "Hf22": [-1.6, -3.17, 3.04], "O105": [-1.83, 3.68, 3.3], "O183": [-5.24, 0.44, 1.86], "O218": [4.29, -1.6, 3.24], "Hf2": [-2.13, 2.21, 4.84], "O212": [-5.33, -2.04, 1.29], "Hf26": [-5.07, 2.17, 3.05]}}, "change of HSE06's formation energy in a cell of twice the area, eV": 0.07, "higher_forms_without_the_electronic_search": {"HSE06": [{"eV_higher": 0.14, "net_spin_moment_mu_B": 0, "new_bonds_angstrom": {"Hf15–O115": 2.34, "Hf22–O102": 2.05, "Hf35–O55": 2.26, "Hf37–O186": 2.46, "O62–Ta226": 2.25, "O85–Ta226": 2.1, "O115–Ta226": 2.05, "O170–Ta226": 1.86, "O187–Ta226": 2.1, "O208–Ta226": 2.2}, "broken_bonds_angstrom": {"Hf5–O170": 3.64, "Hf15–O55": 3.41, "Hf28–O212": 2.92, "Hf35–O43": 3.17}}], "r²SCAN": [{"eV_higher": 0.15, "net_spin_moment_mu_B": 0, "new_bonds_angstrom": {"Hf15–O115": 2.35, "Hf35–O55": 2.25, "Hf37–O186": 2.47, "O62–Ta226": 2.26, "O85–Ta226": 2.1, "O115–Ta226": 2.06, "O170–Ta226": 1.87, "O187–Ta226": 2.1, "O208–Ta226": 2.2}, "broken_bonds_angstrom": {"Hf5–O170": 3.66, "Hf5–O214": 2.83, "Hf15–O55": 3.41, "Hf28–O212": 2.89, "Hf35–O43": 3.17, "Hf37–O184": 3.28}}, {"eV_higher": 1.0, "net_spin_moment_mu_B": 2, "new_bonds_angstrom": {"O62–Ta226": 2.35, "O85–Ta226": 2.19, "O102–Ta226": 2.33, "O115–Ta226": 2.07, "O170–Ta226": 2.12, "O187–Ta226": 2.1, "O208–Ta226": 2.27}}, {"eV_higher": 1.14, "net_spin_moment_mu_B": 0, "new_bonds_angstrom": {"Hf3–O210": 2.34, "Hf5–O187": 2.5, "Hf12–O74": 2.73, "Hf12–O214": 2.28, "Hf14–O50": 2.37, "Hf15–O85": 2.17, "Hf15–O115": 2.62, "Hf16–O187": 2.33, "Hf29–O211": 2.55, "Hf32–O85": 2.24, "Hf35–O55": 2.13, "O62–Ta226": 2.36, "O85–Ta226": 2.04, "O115–Ta226": 2.07, "Si138–Ta226": 2.71, "Si146–O170": 1.65, "O170–Ta226": 1.97, "O187–Ta226": 2.01, "O208–Ta226": 2.14}, "broken_bonds_angstrom": {"Hf5–O170": 5.1, "Hf5–O214": 3.6, "Hf7–O211": 2.91, "Hf9–O204": 3.16, "Hf11–O69": 3.08, "Hf12–O194": 3.51, "Hf15–O55": 3.21, "Hf20–O50": 2.84, "Hf31–O187": 4.36, "Hf32–O187": 3.84, "Hf35–O43": 3.35, "O85–Si146": 3.71, "Si138–O170": 3.73}}, {"eV_higher": 1.25, "net_spin_moment_mu_B": 0, "new_bonds_angstrom": {"Hf5–O187": 2.61, "Hf15–O85": 2.21, "Hf15–O115": 2.6, "Hf16–O187": 2.3, "Hf32–O85": 2.18, "Hf35–O55": 2.24, "O62–Ta226": 2.36, "O85–Ta226": 2.09, "O115–Ta226": 2.08, "Si138–Ta226": 2.73, "Si146–O170": 1.65, "O170–Ta226": 1.98, "O187–Ta226": 1.95, "O208–Ta226": 2.14}, "broken_bonds_angstrom": {"Hf5–O170": 5.25, "Hf5–O214": 3.07, "Hf15–O55": 3.31, "Hf31–O187": 4.24, "Hf32–O187": 3.75, "Hf35–O43": 3.17, "O85–Si146": 3.72, "Si138–O170": 3.85}}, {"eV_higher": 1.45, "net_spin_moment_mu_B": 0, "new_bonds_angstrom": {"O85–Ta226": 2.29, "O102–Ta226": 2.14, "O115–Ta226": 1.95, "O170–Ta226": 1.97, "O187–Ta226": 2.03, "O208–Ta226": 2.32}}, {"eV_higher": 1.53, "net_spin_moment_mu_B": 0, "new_bonds_angstrom": {"Hf15–O115": 2.71, "Hf22–O216": 2.46, "O62–Ta226": 2.38, "O85–Ta226": 2.12, "O102–Ta226": 2.35, "O115–Ta226": 1.98, "O170–Ta226": 1.93, "O187–Ta226": 2.02}}]}}, {"charge": "−2", "formation_energy_eV": {"HSE06": 12.06, "HISS": 13.36, "r²SCAN": 10.48}, "in_HSE06": {"net_spin_moment_mu_B": 1, "atoms": [{"atom": "Ta226", "bonds_angstrom": {"O85": 2.027, "O208": 2.073, "O170": 2.11, "O115": 2.178, "O187": 2.235, "O62": 2.379, "Si138": 2.65}, "iao_charge": 1.44}, {"atom": "Hf5", "bonds_angstrom": {"O183": 2.06, "O218": 2.092, "O63": 2.119, "O212": 2.121, "O213": 2.168, "O54": 2.222, "O187": 2.46}, "iao_charge": 1.61, "iao_charge_in_the_clean_stack": 1.62}, {"atom": "O170", "bonds_angstrom": {"Si146": 1.634, "Ta226": 2.11, "Hf31": 2.346}, "bond_angles_degrees": [94.0, 95.2, 151.3], "iao_charge": -0.88, "iao_charge_in_the_clean_stack": -0.86}, {"atom": "O214", "bonds_angstrom": {"Hf16": 2.097, "Hf12": 2.14, "Hf4": 2.355}, "bond_angles_degrees": [95.8, 120.9, 142.1], "iao_charge": -0.84, "iao_charge_in_the_clean_stack": -0.82}, {"atom": "Hf7", "bonds_angstrom": {"O202": 1.993, "O219": 2.019, "O224": 2.07, "O108": 2.095, "O189": 2.097, "O184": 2.211}, "iao_charge": 1.49, "iao_charge_in_the_clean_stack": 1.49}, {"atom": "O211", "bonds_angstrom": {"Hf17": 2.165, "Hf26": 2.167, "Hf2": 2.202, "Hf29": 2.395}, "bond_angles_degrees": [84.8, 94.6, 103.9, 106.2, 121.7, 130.5], "iao_charge": -0.8, "iao_charge_in_the_clean_stack": -0.8}, {"atom": "Hf9", "bonds_angstrom": {"O160": 2.004, "O56": 2.044, "O163": 2.046, "O113": 2.083, "O184": 2.103}, "iao_charge": 1.58, "iao_charge_in_the_clean_stack": 1.58}, {"atom": "O204", "bonds_angstrom": {"Hf12": 2.013, "Hf13": 2.134, "Hf11": 2.143}, "bond_angles_degrees": [101.9, 119.4, 133.5], "iao_charge": -0.76, "iao_charge_in_the_clean_stack": -0.78}], "new_bonds_angstrom": {"Hf5–O187": 2.46, "Hf12–O74": 2.73, "Hf12–O214": 2.14, "Hf14–O50": 2.32, "Hf15–O85": 2.14, "Hf15–O115": 2.35, "Hf16–O187": 2.15, "Hf22–O102": 2.01, "Hf29–O211": 2.39, "Hf31–O170": 2.35, "Hf32–O85": 2.19, "Hf35–O55": 2.18, "Hf39–O105": 2.44, "O62–Ta226": 2.38, "O85–Ta226": 2.03, "O115–Ta226": 2.18, "Si138–Ta226": 2.65, "Si146–O170": 1.63, "O170–Ta226": 2.11, "O187–Ta226": 2.24, "O208–Ta226": 2.07}, "broken_bonds_angstrom": {"Hf5–O170": 5.31, "Hf5–O214": 3.63, "Hf7–O211": 3.03, "Hf9–O204": 3.24, "Hf11–O69": 3.11, "Hf12–O194": 3.58, "Hf15–O55": 3.35, "Hf20–O50": 2.95, "Hf28–O212": 2.94, "Hf31–O187": 4.46, "Hf32–O187": 3.89, "Hf35–O43": 3.3, "O85–Si146": 3.87, "Si138–O170": 4.11}, "largest_move_of_a_host_atom_angstrom": {"within 5 Å": 3.44, "beyond": 1.02}, "hirshfeld_spins": {"Ta226": 0.75}, "hyperfine_couplings_MHz": [{"atom": "Ta226", "isotope": "Ta-181", "isotropic": -124.3, "principal_values": [-252.2, -96.1, -24.6]}, {"atom": "Si138", "isotope": "Si-29", "isotropic": 70.6, "principal_values": [67.2, 69.9, 74.6]}, {"atom": "O187", "isotope": "O-17", "isotropic": -1.2, "principal_values": [-15.8, 4.4, 7.7]}, {"atom": "Hf15", "isotope": "Hf-177", "isotropic": -7.4, "principal_values": [-8.5, -7.8, -5.8]}], "localised_orbitals": [{"eV": 1.33, "spin": "up", "filling": 1.0, "share_on_the_near_atoms": 0.85, "largest_shares": {"Si138": 0.37, "Ta226": 0.2, "O67": 0.07, "O115": 0.07}}, {"eV": 1.47, "spin": "down", "filling": 1.0, "share_on_the_near_atoms": 0.85, "largest_shares": {"Si138": 0.39, "Ta226": 0.19, "O67": 0.07, "O115": 0.06}}, {"eV": 2.86, "spin": "up", "filling": 1.0, "share_on_the_near_atoms": 0.95, "largest_shares": {"Ta226": 0.63}}, {"eV": 5.13, "spin": "up", "filling": 0.0, "share_on_the_near_atoms": 0.93, "largest_shares": {"Ta226": 0.6}}, {"eV": 5.44, "spin": "down", "filling": 0.0, "share_on_the_near_atoms": 0.89, "largest_shares": {"Ta226": 0.53}}, {"eV": 5.52, "spin": "down", "filling": 0.0, "share_on_the_near_atoms": 0.9, "largest_shares": {"Ta226": 0.55}}], "included_correction_for_periodic_images_eV": -0.15, "near_atoms_angstrom": {"Ta226": [0.45, 0.22, 0.0], "O208": [-0.08, -1.77, -0.23], "O115": [-1.18, 0.43, 1.44], "O62": [-1.36, -0.18, -1.48], "O170": [-0.19, 2.2, -0.32], "O85": [1.05, 1.4, 1.54], "O187": [1.75, -1.05, 1.31], "Si150": [-1.62, -1.71, -0.79], "Si138": [2.49, -0.72, -1.41], "Hf15": [0.54, -0.15, 2.93], "O102": [-0.29, -1.88, 2.51], "O216": [-2.65, -1.67, 0.39], "Hf31": [-0.85, 2.52, 1.91], "Si132": [-2.67, 0.87, -1.74], "Hf16": [1.09, -3.1, 1.16], "O75": [-3.5, 0.77, -0.39], "Si146": [-1.25, 3.28, -0.94], "O213": [3.72, -1.29, -0.37], "O63": [2.75, 0.46, 2.98], "O54": [3.82, 1.75, 0.8], "Hf5": [4.09, -0.33, 1.54], "O214": [3.05, -3.81, 1.38], "O183": [-5.12, 0.63, 1.88], "O218": [4.27, -1.35, 3.36], "Hf4": [4.76, -3.13, -0.08], "Hf2": [-1.95, 2.38, 4.86], "O212": [-5.49, -1.91, 1.39], "O108": [-2.95, 0.63, 5.45], "Hf26": [-4.9, 2.49, 2.98], "Hf13": [-5.01, -2.43, 3.35], "O202": [5.14, 1.19, 4.27], "O113": [-3.6, -3.66, 4.46], "O211": [-4.02, 3.13, 4.86], "Hf12": [4.18, -5.35, 2.35], "O204": [4.76, -4.11, 3.82], "O184": [-4.93, -1.67, 5.27], "Hf29": [-3.03, 5.25, 4.34], "Hf11": [3.27, -4.47, 5.32], "Hf7": [-4.98, 0.45, 5.9], "O189": [4.11, -0.11, 6.57], "O160": [-2.71, -2.71, 7.26], "Hf9": [-4.38, -3.37, 6.37], "O224": [-4.22, -0.57, 7.54], "O219": [5.32, 2.01, 6.98], "O56": [-4.13, -5.39, 6.12], "O163": [4.7, -3.85, 6.9], "Hf17": [-5.24, 3.9, 6.48]}}, "higher_forms_without_the_electronic_search": {"HSE06": [{"eV_higher": 0.09, "net_spin_moment_mu_B": 1, "new_bonds_angstrom": {"Hf16–O216": 2.24, "Hf22–O216": 2.04, "Hf28–Si150": 2.75, "Hf39–O105": 2.6, "O62–Ta226": 1.94, "O85–Ta226": 2.28, "O102–Ta226": 2.18, "O115–Ta226": 2.06, "O170–Ta226": 2.02, "O187–Ta226": 2.23, "O208–Ta226": 2.16}, "broken_bonds_angstrom": {"Hf5–O170": 2.86, "Hf28–O89": 3.2, "Hf28–O216": 3.52, "O62–Si150": 3.0}}], "r²SCAN": [{"eV_higher": 0.15, "net_spin_moment_mu_B": 1, "new_bonds_angstrom": {"Hf16–O216": 2.25, "Hf22–O216": 2.05, "Hf28–Si150": 2.74, "Hf39–O105": 2.46, "O62–Ta226": 1.94, "O85–Ta226": 2.31, "O102–Ta226": 2.18, "O115–Ta226": 2.06, "O170–Ta226": 2.01, "O187–Ta226": 2.23, "O208–Ta226": 2.16}, "broken_bonds_angstrom": {"Hf5–O170": 2.9, "Hf28–O89": 3.27, "Hf28–O216": 3.51, "O62–Si150": 3.0}}, {"eV_higher": 0.4, "net_spin_moment_mu_B": 1, "new_bonds_angstrom": {"Hf5–O187": 2.82, "Hf15–O85": 2.18, "Hf15–O115": 2.32, "Hf16–O187": 2.23, "Hf31–O170": 2.41, "Hf32–O85": 2.09, "Hf35–O55": 2.21, "Hf37–O186": 2.62, "O62–Ta226": 2.35, "O85–Ta226": 2.2, "O115–Ta226": 2.22, "Si138–Ta226": 2.65, "Si146–O170": 1.63, "O170–Ta226": 2.1, "O187–Ta226": 1.92, "O208–Ta226": 2.28}, "broken_bonds_angstrom": {"Hf5–O170": 5.44, "Hf5–O214": 3.14, "Hf15–O55": 3.39, "Hf28–O212": 2.96, "Hf31–O187": 4.18, "Hf32–O187": 3.83, "Hf35–O43": 3.19, "Hf37–O184": 3.17, "O85–Si146": 3.86, "Si138–O170": 4.14}}, {"eV_higher": 0.59, "net_spin_moment_mu_B": 1, "new_bonds_angstrom": {"Hf15–O115": 2.29, "Hf35–O55": 2.23, "Hf37–O186": 2.51, "O85–Ta226": 2.16, "O115–Ta226": 2.17, "O170–Ta226": 1.93, "O187–Ta226": 2.07, "O208–Ta226": 2.14}, "broken_bonds_angstrom": {"Hf5–O170": 3.87, "Hf15–O55": 3.4, "Hf28–O212": 2.97, "Hf35–O43": 3.18, "Hf37–O184": 3.26}}, {"eV_higher": 0.72, "net_spin_moment_mu_B": 1, "new_bonds_angstrom": {"Hf5–O187": 2.25, "Hf9–O100": 2.72, "Hf12–O214": 2.12, "Hf14–O50": 2.32, "Hf15–O85": 2.11, "Hf15–O115": 2.53, "Hf16–O187": 2.01, "Hf29–O211": 2.35, "Hf31–O170": 2.31, "Hf32–O85": 2.23, "Hf35–O55": 2.19, "Hf37–O186": 2.62, "Hf39–O105": 2.46, "O62–Ta226": 2.15, "O85–Ta226": 2.09, "O115–Ta226": 2.05, "Si138–O208": 1.61, "Si146–O170": 1.63, "O170–Ta226": 2.04, "O208–Ta226": 1.87}, "broken_bonds_angstrom": {"Hf5–O170": 5.53, "Hf5–O214": 3.77, "Hf7–O211": 3.1, "Hf9–O204": 3.25, "Hf11–O69": 3.03, "Hf12–O194": 3.45, "Hf15–O55": 3.45, "Hf16–O208": 4.1, "Hf20–O50": 2.93, "Hf28–O212": 3.05, "Hf31–O187": 4.92, "Hf32–O187": 4.02, "Hf35–O43": 3.31, "Hf37–O184": 3.32, "O85–Si146": 3.98, "Si138–O170": 4.83, "Si150–O208": 3.6}}]}}, {"charge": "−3", "formation_energy_eV": {"HSE06": 16.69, "HISS": 18.58, "r²SCAN": 14.32}, "in_HSE06": {"net_spin_moment_mu_B": 2, "atoms": [{"atom": "Ta226", "bonds_angstrom": {"O85": 2.11, "O170": 2.198, "O208": 2.213, "O187": 2.25, "O115": 2.275, "O62": 2.406, "Si138": 2.56}, "iao_charge": 1.1}, {"atom": "Hf5", "bonds_angstrom": {"O183": 2.079, "O63": 2.105, "O218": 2.108, "O212": 2.126, "O213": 2.153, "O54": 2.222, "O187": 2.451}, "iao_charge": 1.61, "iao_charge_in_the_clean_stack": 1.62}, {"atom": "O170", "bonds_angstrom": {"Si146": 1.615, "Ta226": 2.198, "Hf31": 2.256}, "bond_angles_degrees": [95.7, 98.0, 149.3], "iao_charge": -0.89, "iao_charge_in_the_clean_stack": -0.86}, {"atom": "O214", "bonds_angstrom": {"Hf12": 2.106, "Hf16": 2.129, "Hf4": 2.324}, "bond_angles_degrees": [96.7, 120.6, 141.7], "iao_charge": -0.84, "iao_charge_in_the_clean_stack": -0.82}, {"atom": "Hf7", "bonds_angstrom": {"O202": 1.985, "O219": 2.028, "O224": 2.079, "O108": 2.093, "O189": 2.098, "O184": 2.201}, "iao_charge": 1.49, "iao_charge_in_the_clean_stack": 1.49}, {"atom": "O211", "bonds_angstrom": {"Hf17": 2.145, "Hf26": 2.185, "Hf2": 2.215, "Hf29": 2.391}, "bond_angles_degrees": [84.3, 95.2, 103.6, 104.5, 122.0, 131.9], "iao_charge": -0.8, "iao_charge_in_the_clean_stack": -0.8}, {"atom": "Hf9", "bonds_angstrom": {"O160": 2.005, "O163": 2.045, "O56": 2.046, "O113": 2.072, "O184": 2.093}, "iao_charge": 1.57, "iao_charge_in_the_clean_stack": 1.58}, {"atom": "O204", "bonds_angstrom": {"Hf12": 2.02, "Hf13": 2.137, "Hf11": 2.138}, "bond_angles_degrees": [101.8, 118.9, 133.5], "iao_charge": -0.76, "iao_charge_in_the_clean_stack": -0.78}], "new_bonds_angstrom": {"Hf5–O187": 2.45, "Hf12–O74": 2.75, "Hf12–O214": 2.11, "Hf14–O50": 2.32, "Hf15–O85": 2.11, "Hf15–O115": 2.29, "Hf16–O187": 2.14, "Hf22–O102": 2.0, "Hf29–O211": 2.39, "Hf31–O170": 2.26, "Hf32–O85": 2.13, "Hf35–O55": 2.17, "Hf39–O105": 2.39, "O62–Ta226": 2.41, "O85–Ta226": 2.11, "O115–Ta226": 2.27, "Si138–Ta226": 2.56, "Si146–O170": 1.62, "O170–Ta226": 2.2, "O187–Ta226": 2.25, "O208–Ta226": 2.21}, "broken_bonds_angstrom": {"Hf5–O170": 5.33, "Hf5–O214": 3.64, "Hf7–O211": 3.03, "Hf9–O204": 3.23, "Hf11–O69": 3.13, "Hf12–O194": 3.61, "Hf15–O55": 3.38, "Hf20–O50": 2.96, "Hf28–O212": 3.01, "Hf31–O187": 4.48, "Hf32–O187": 3.9, "Hf35–O43": 3.32, "O85–Si146": 3.9, "Si138–O170": 4.15}, "largest_move_of_a_host_atom_angstrom": {"within 5 Å": 3.49, "beyond": 1.06}, "hirshfeld_spins": {"Ta226": 1.44}, "hyperfine_couplings_MHz": [{"atom": "Ta226", "isotope": "Ta-181", "isotropic": 86.9, "principal_values": [48.4, 70.7, 141.7]}, {"atom": "Si138", "isotope": "Si-29", "isotropic": 75.3, "principal_values": [72.6, 74.1, 79.3]}, {"atom": "Hf15", "isotope": "Hf-177", "isotropic": -5.4, "principal_values": [-6.7, -6.0, -3.6]}, {"atom": "O187", "isotope": "O-17", "isotropic": 0.1, "principal_values": [-6.2, 1.7, 4.8]}], "localised_orbitals": [{"eV": 1.73, "spin": "up", "filling": 1.0, "share_on_the_near_atoms": 0.86, "largest_shares": {"Si138": 0.39, "Ta226": 0.2, "O67": 0.07, "O60": 0.06}}, {"eV": 2.11, "spin": "down", "filling": 1.0, "share_on_the_near_atoms": 0.87, "largest_shares": {"Si138": 0.44, "Ta226": 0.19, "O67": 0.07}}, {"eV": 3.72, "spin": "up", "filling": 1.0, "share_on_the_near_atoms": 0.94, "largest_shares": {"Ta226": 0.62}}, {"eV": 4.14, "spin": "up", "filling": 1.0, "share_on_the_near_atoms": 0.94, "largest_shares": {"Ta226": 0.64}}, {"eV": 6.29, "spin": "down", "filling": 0.0, "share_on_the_near_atoms": 0.66, "largest_shares": {"Ta226": 0.3, "Hf15": 0.1, "O187": 0.05, "Si138": 0.05}}], "included_correction_for_periodic_images_eV": 0.03, "near_atoms_angstrom": {"Ta226": [0.51, 0.19, -0.02], "O115": [-1.17, 0.49, 1.48], "O208": [-0.05, -1.93, -0.29], "O62": [-1.34, -0.22, -1.5], "O170": [-0.21, 2.26, -0.27], "O85": [1.06, 1.43, 1.59], "O187": [1.76, -1.08, 1.34], "Si150": [-1.58, -1.75, -0.79], "Si138": [2.47, -0.7, -1.4], "Hf15": [0.52, -0.13, 2.89], "O102": [-0.34, -1.86, 2.48], "O216": [-2.61, -1.66, 0.4], "Hf31": [-0.81, 2.54, 1.89], "Si132": [-2.63, 0.84, -1.74], "Hf16": [1.05, -3.09, 1.14], "O75": [-3.47, 0.76, -0.4], "Si146": [-1.25, 3.29, -0.93], "O213": [3.72, -1.3, -0.36], "O63": [2.78, 0.46, 2.97], "O54": [3.84, 1.76, 0.84], "Hf5": [4.09, -0.34, 1.53], "O214": [3.04, -3.82, 1.36], "O183": [-5.1, 0.62, 1.88], "O218": [4.28, -1.33, 3.38], "Hf4": [4.72, -3.13, -0.08], "Hf2": [-1.96, 2.38, 4.83], "O212": [5.49, -1.93, 1.4], "O108": [-2.95, 0.63, 5.45], "Hf26": [-4.89, 2.5, 2.97], "Hf13": [-5.01, -2.42, 3.34], "O202": [5.14, 1.21, 4.27], "O113": [-3.61, -3.66, 4.46], "O211": [-4.03, 3.15, 4.87], "Hf12": [4.15, -5.32, 2.33], "O204": [4.76, -4.1, 3.82], "O184": [-4.91, -1.66, 5.28], "Hf29": [-3.02, 5.25, 4.34], "Hf11": [3.26, -4.45, 5.31], "Hf7": [-4.99, 0.45, 5.89], "O189": [4.1, -0.11, 6.56], "O160": [-2.72, -2.71, 7.27], "Hf9": [-4.38, -3.37, 6.36], "O224": [-4.22, -0.55, 7.54], "O219": [5.31, 2.01, 6.98], "O56": [-4.13, -5.38, 6.14], "O163": [4.7, -3.84, 6.91], "Hf17": [-5.25, 3.91, 6.46]}}, "higher_forms_without_the_electronic_search": {"HSE06": [{"eV_higher": 0.14, "net_spin_moment_mu_B": 0, "new_bonds_angstrom": {"Hf5–O187": 2.32, "Hf12–O74": 2.77, "Hf12–O214": 2.1, "Hf14–O50": 2.33, "Hf15–O85": 2.12, "Hf15–O115": 2.26, "Hf16–O187": 2.11, "Hf22–O102": 1.99, "Hf29–O211": 2.35, "Hf31–O170": 2.27, "Hf32–O85": 2.16, "Hf35–O55": 2.16, "Hf39–O105": 2.41, "O62–Ta226": 2.48, "O85–Ta226": 2.03, "O115–Ta226": 2.22, "Si138–Ta226": 2.6, "Si146–O170": 1.62, "O170–Ta226": 2.18, "O187–Ta226": 2.39, "O208–Ta226": 2.07}, "broken_bonds_angstrom": {"Hf5–O170": 5.3, "Hf5–O214": 3.67, "Hf7–O211": 3.09, "Hf9–O204": 3.24, "Hf11–O69": 3.12, "Hf12–O194": 3.6, "Hf15–O55": 3.43, "Hf20–O50": 2.95, "Hf28–O212": 3.01, "Hf31–O187": 4.62, "Hf32–O187": 3.94, "Hf35–O43": 3.32, "O85–Si146": 3.88, "Si138–O170": 4.14}}], "r²SCAN": [{"eV_higher": 0.14, "net_spin_moment_mu_B": 0, "new_bonds_angstrom": {"Hf5–O187": 2.31, "Hf12–O74": 2.77, "Hf12–O214": 2.11, "Hf14–O50": 2.35, "Hf15–O85": 2.13, "Hf15–O115": 2.27, "Hf16–O187": 2.11, "Hf29–O211": 2.35, "Hf31–O170": 2.28, "Hf32–O85": 2.17, "Hf35–O55": 2.16, "Hf39–O105": 2.41, "O62–Ta226": 2.48, "O85–Ta226": 2.02, "O115–Ta226": 2.23, "Si138–Ta226": 2.6, "Si146–O170": 1.62, "O170–Ta226": 2.18, "O187–Ta226": 2.41, "O208–Ta226": 2.08}, "broken_bonds_angstrom": {"Hf5–O170": 5.3, "Hf5–O214": 3.68, "Hf7–O211": 3.09, "Hf9–O204": 3.24, "Hf11–O69": 3.09, "Hf12–O194": 3.59, "Hf15–O55": 3.43, "Hf20–O50": 2.91, "Hf28–O212": 2.97, "Hf31–O187": 4.64, "Hf32–O187": 3.96, "Hf35–O43": 3.32, "Hf37–O184": 3.2, "O85–Si146": 3.89, "Si138–O170": 4.14}}, {"eV_higher": 0.25, "net_spin_moment_mu_B": 2, "new_bonds_angstrom": {"Hf5–O187": 2.26, "Hf9–O100": 2.79, "Hf12–O74": 2.78, "Hf12–O214": 2.05, "Hf14–O50": 2.31, "Hf15–O85": 2.11, "Hf15–O115": 2.48, "Hf16–O187": 2.03, "Hf29–O211": 2.33, "Hf31–O170": 2.3, "Hf32–O85": 2.18, "Hf35–O55": 2.17, "Hf39–O105": 2.41, "O62–Ta226": 2.31, "O85–Ta226": 2.12, "O115–Ta226": 2.14, "Si138–Ta226": 2.64, "Si146–O170": 1.63, "O170–Ta226": 2.07, "O208–Ta226": 2.22}, "broken_bonds_angstrom": {"Hf5–O170": 5.38, "Hf5–O214": 3.75, "Hf7–O211": 3.1, "Hf9–O204": 3.29, "Hf11–O69": 3.11, "Hf12–O194": 3.59, "Hf15–O55": 3.49, "Hf20–O50": 2.96, "Hf28–O212": 3.1, "Hf31–O187": 4.91, "Hf32–O187": 4.06, "Hf35–O43": 3.33, "Hf37–O184": 3.35, "O85–Si146": 3.94, "Si138–O170": 4.18}}, {"eV_higher": 0.58, "net_spin_moment_mu_B": 0, "new_bonds_angstrom": {"Hf9–O100": 2.65, "Hf14–O50": 2.29, "Hf15–O115": 2.24, "Hf16–O187": 2.27, "Hf29–O211": 2.46, "Hf31–O170": 2.16, "Hf32–O74": 2.62, "Hf32–O85": 2.0, "Hf35–O55": 2.16, "Hf37–O186": 2.03, "Hf39–O105": 2.41, "O62–Ta226": 2.5, "O85–Ta226": 1.87, "O115–Ta226": 2.24, "Si138–Ta226": 2.68, "Si146–O170": 1.63, "O170–Ta226": 2.13, "O187–Ta226": 1.94, "O208–Ta226": 2.55}, "broken_bonds_angstrom": {"Hf5–O170": 5.69, "Hf5–O214": 3.16, "Hf7–O211": 3.03, "Hf9–O204": 3.14, "Hf11–O69": 3.16, "Hf15–O55": 3.49, "Hf20–O50": 2.98, "Hf28–O212": 3.09, "Hf31–O85": 3.7, "Hf31–O187": 4.18, "Hf32–O186": 3.52, "Hf32–O187": 3.39, "Hf35–O43": 3.29, "Hf37–O184": 3.37, "O85–Si146": 3.86, "Si138–O170": 4.48}}, {"eV_higher": 1.47, "net_spin_moment_mu_B": 2, "new_bonds_angstrom": {"Hf5–O187": 2.83, "Hf12–O74": 2.71, "Hf12–O214": 2.11, "Hf14–O50": 2.35, "Hf15–O85": 2.12, "Hf15–O115": 2.28, "Hf16–O187": 2.14, "Hf29–O211": 2.44, "Hf31–O170": 2.17, "Hf32–O85": 2.15, "Hf35–O55": 2.14, "Hf39–O105": 2.34, "O62–Ta226": 1.94, "O85–Ta226": 2.18, "O115–Ta226": 2.22, "Si138–Ta226": 2.62, "Si146–O170": 1.63, "O170–Ta226": 2.27, "O187–Ta226": 2.12, "O208–Ta226": 2.31}, "broken_bonds_angstrom": {"Hf5–O170": 5.48, "Hf5–O214": 3.66, "Hf7–O211": 2.98, "Hf9–O204": 3.22, "Hf11–O69": 3.06, "Hf12–O99": 2.88, "Hf12–O194": 3.64, "Hf15–O55": 3.41, "Hf20–O50": 2.93, "Hf28–O212": 2.85, "Hf31–O187": 4.3, "Hf32–O187": 3.91, "Hf35–O43": 3.29, "O62–Si150": 2.7, "O85–Si146": 3.92, "Si138–O170": 4.3}}]}}, {"charge": "−4", "formation_energy_eV": {"HSE06": 22.19, "HISS": 25.05, "r²SCAN": 18.94}, "in_HSE06": {"net_spin_moment_mu_B": 1, "atoms": [{"atom": "Ta226", "bonds_angstrom": {"O85": 1.897, "O170": 2.136, "O115": 2.228, "O208": 2.293, "O187": 2.311, "O62": 2.52, "Si138": 2.624}, "iao_charge": 1.12}, {"atom": "Hf5", "bonds_angstrom": {"O218": 2.054, "O212": 2.098, "O183": 2.139, "O54": 2.161, "O213": 2.175, "O63": 2.196, "O187": 2.349}, "iao_charge": 1.6, "iao_charge_in_the_clean_stack": 1.62}, {"atom": "O170", "bonds_angstrom": {"Si146": 1.618, "Ta226": 2.136, "Hf31": 2.184}, "bond_angles_degrees": [97.6, 100.4, 154.8], "iao_charge": -0.86, "iao_charge_in_the_clean_stack": -0.86}, {"atom": "O214", "bonds_angstrom": {"Hf16": 2.108, "Hf4": 2.227, "Hf12": 2.296}, "bond_angles_degrees": [96.2, 120.9, 142.1], "iao_charge": -0.87, "iao_charge_in_the_clean_stack": -0.82}, {"atom": "Hf7", "bonds_angstrom": {"O202": 1.993, "O219": 2.026, "O224": 2.06, "O189": 2.088, "O108": 2.103, "O184": 2.168}, "iao_charge": 1.48, "iao_charge_in_the_clean_stack": 1.49}, {"atom": "O211", "bonds_angstrom": {"Hf17": 2.167, "Hf26": 2.196, "Hf2": 2.228, "Hf29": 2.356}, "bond_angles_degrees": [85.2, 95.5, 107.3, 107.5, 118.7, 130.9], "iao_charge": -0.81, "iao_charge_in_the_clean_stack": -0.8}, {"atom": "Hf9", "bonds_angstrom": {"O160": 2.012, "O163": 2.048, "O56": 2.049, "O113": 2.052, "O184": 2.097}, "iao_charge": 1.57, "iao_charge_in_the_clean_stack": 1.58}, {"atom": "O204", "bonds_angstrom": {"Hf12": 2.043, "Hf13": 2.102, "Hf11": 2.133}, "bond_angles_degrees": [100.4, 123.2, 132.0], "iao_charge": -0.76, "iao_charge_in_the_clean_stack": -0.78}], "new_bonds_angstrom": {"Hf5–O187": 2.35, "Hf12–O214": 2.3, "Hf14–O50": 2.36, "Hf15–O115": 2.21, "Hf16–O187": 2.18, "Hf22–O102": 2.01, "Hf29–O211": 2.36, "Hf31–O170": 2.18, "Hf32–O85": 1.95, "Hf35–O55": 2.15, "Hf37–O186": 2.03, "Hf39–O105": 2.4, "O62–Ta226": 2.52, "O85–Ta226": 1.9, "O115–Ta226": 2.23, "Si138–Ta226": 2.62, "Si146–O170": 1.62, "O170–Ta226": 2.14, "O187–Ta226": 2.31, "O208–Ta226": 2.29}, "broken_bonds_angstrom": {"Hf5–O170": 5.44, "Hf5–O214": 3.61, "Hf7–O211": 3.11, "Hf9–O204": 3.21, "Hf11–O69": 3.14, "Hf12–O194": 3.39, "Hf15–O55": 3.46, "Hf20–O50": 2.88, "Hf28–O212": 3.11, "Hf31–O85": 3.68, "Hf31–O187": 4.56, "Hf32–O186": 3.53, "Hf32–O187": 3.51, "Hf35–O43": 3.33, "O85–Si146": 3.89, "Si138–O170": 4.33}, "largest_move_of_a_host_atom_angstrom": {"within 5 Å": 3.59, "beyond": 1.17}, "hirshfeld_spins": {"Ta226": 0.57, "Hf31": 0.09}, "hyperfine_couplings_MHz": [{"atom": "Ta226", "isotope": "Ta-181", "isotropic": 321.7, "principal_values": [243.0, 336.3, 385.9]}, {"atom": "Si138", "isotope": "Si-29", "isotropic": 60.1, "principal_values": [55.7, 60.2, 64.3]}, {"atom": "O187", "isotope": "O-17", "isotropic": -12.4, "principal_values": [-24.4, -7.1, -5.6]}, {"atom": "Hf15", "isotope": "Hf-177", "isotropic": -19.6, "principal_values": [-23.3, -21.3, -14.1]}], "localised_orbitals": [{"eV": 2.28, "spin": "down", "filling": 1.0, "share_on_the_near_atoms": 0.84, "largest_shares": {"Si138": 0.36, "Ta226": 0.2, "O85": 0.06, "O208": 0.06}}, {"eV": 3.19, "spin": "up", "filling": 1.0, "share_on_the_near_atoms": 0.9, "largest_shares": {"Ta226": 0.34, "Hf15": 0.14, "Hf32": 0.07, "O85": 0.07}}, {"eV": 3.59, "spin": "down", "filling": 1.0, "share_on_the_near_atoms": 0.87, "largest_shares": {"Ta226": 0.21, "Hf15": 0.17, "Hf32": 0.12, "O85": 0.09}}, {"eV": 4.28, "spin": "up", "filling": 1.0, "share_on_the_near_atoms": 0.87, "largest_shares": {"Ta226": 0.34, "Hf31": 0.11, "Hf32": 0.09, "Hf15": 0.07}}, {"eV": 5.98, "spin": "down", "filling": 0.0, "share_on_the_near_atoms": 0.83, "largest_shares": {"Ta226": 0.33, "Hf15": 0.1, "Hf31": 0.1, "Hf32": 0.07}}], "included_correction_for_periodic_images_eV": -0.11, "near_atoms_angstrom": {"Ta226": [0.58, 0.34, 0.03], "O208": [-0.07, -1.85, -0.21], "O115": [-1.13, 0.43, 1.46], "O62": [-1.4, -0.17, -1.44], "O170": [-0.36, 2.25, -0.18], "Si150": [-1.59, -1.7, -0.74], "O187": [1.84, -1.05, 1.37], "O85": [2.03, 1.56, -0.05], "Hf15": [0.53, -0.06, 2.84], "Si138": [2.44, -0.81, -1.41], "O216": [-2.64, -1.67, 0.44], "O102": [-0.28, -1.88, 2.53], "Si132": [-2.7, 0.86, -1.68], "Hf31": [-0.93, 2.52, 1.91], "Hf16": [1.07, -3.08, 1.17], "O75": [-3.53, 0.77, -0.33], "Si146": [-1.34, 3.33, -0.89], "O213": [3.69, -1.37, -0.38], "O63": [2.72, 0.77, 2.79], "Hf5": [4.09, -0.38, 1.52], "O54": [4.29, 1.6, 0.69], "O214": [3.03, -3.83, 1.37], "O183": [-5.04, 0.5, 2.06], "O218": [4.23, -1.18, 3.41], "Hf4": [4.64, -3.22, -0.05], "Hf2": [-1.96, 2.39, 4.85], "O212": [5.41, -2.01, 1.44], "O108": [-2.96, 0.65, 5.48], "Hf26": [-5.0, 2.47, 2.98], "Hf13": [-5.06, -2.34, 3.41], "O113": [-3.62, -3.65, 4.5], "O202": [5.13, 1.24, 4.35], "O211": [-4.04, 3.18, 4.82], "Hf12": [4.26, -5.44, 2.46], "O204": [4.76, -4.03, 3.85], "O184": [-4.9, -1.64, 5.33], "Hf29": [-3.05, 5.26, 4.34], "Hf11": [3.24, -4.36, 5.31], "O189": [4.1, -0.13, 6.59], "Hf7": [-5.0, 0.43, 5.95], "O160": [-2.71, -2.7, 7.28], "Hf9": [-4.38, -3.38, 6.38], "O224": [-4.2, -0.55, 7.58], "O219": [5.32, 2.02, 7.01], "O56": [-4.13, -5.4, 6.15], "O163": [4.7, -3.84, 6.92], "Hf17": [-5.3, 3.91, 6.43]}}, "higher_forms_without_the_electronic_search": {"HSE06": [{"eV_higher": 0.14, "net_spin_moment_mu_B": 1, "new_bonds_angstrom": {"Hf5–O187": 2.29, "Hf12–O74": 2.77, "Hf12–O214": 2.07, "Hf14–O50": 2.33, "Hf15–O85": 2.1, "Hf15–O115": 2.24, "Hf16–O187": 2.1, "Hf22–O102": 1.98, "Hf29–O211": 2.36, "Hf31–O170": 2.23, "Hf32–O85": 2.11, "Hf35–O55": 2.15, "Hf39–O105": 2.39, "O62–Ta226": 2.55, "O85–Ta226": 2.1, "O115–Ta226": 2.3, "Si138–Ta226": 2.5, "Si146–O170": 1.61, "O170–Ta226": 2.26, "O187–Ta226": 2.39, "O208–Ta226": 2.2}, "broken_bonds_angstrom": {"Hf5–O170": 5.27, "Hf5–O214": 3.67, "Hf7–O211": 3.07, "Hf9–O204": 3.22, "Hf11–O69": 3.13, "Hf12–O194": 3.64, "Hf15–O55": 3.45, "Hf20–O50": 2.96, "Hf28–O212": 3.04, "Hf31–O187": 4.64, "Hf32–O187": 3.96, "Hf35–O43": 3.34, "O85–Si146": 3.89, "Si138–O170": 4.13}}], "r²SCAN": [{"eV_higher": 0.15, "net_spin_moment_mu_B": 1, "new_bonds_angstrom": {"Hf5–O187": 2.29, "Hf12–O74": 2.76, "Hf12–O214": 2.08, "Hf14–O50": 2.35, "Hf15–O85": 2.1, "Hf15–O115": 2.25, "Hf16–O187": 2.1, "Hf29–O211": 2.37, "Hf31–O170": 2.24, "Hf32–O85": 2.12, "Hf35–O55": 2.14, "Hf39–O105": 2.38, "O62–Ta226": 2.54, "O85–Ta226": 2.1, "O115–Ta226": 2.32, "Si138–Ta226": 2.5, "Si146–O170": 1.61, "O170–Ta226": 2.26, "O187–Ta226": 2.4, "O208–Ta226": 2.2}, "broken_bonds_angstrom": {"Hf5–O170": 5.26, "Hf5–O214": 3.68, "Hf7–O211": 3.07, "Hf9–O204": 3.21, "Hf11–O69": 3.1, "Hf12–O194": 3.64, "Hf15–O55": 3.44, "Hf20–O50": 2.92, "Hf28–O212": 2.99, "Hf31–O187": 4.65, "Hf32–O187": 3.96, "Hf35–O43": 3.33, "Hf37–O184": 3.21, "O85–Si146": 3.89, "Si138–O170": 4.12}}, {"eV_higher": 0.35, "net_spin_moment_mu_B": 1, "new_bonds_angstrom": {"Hf5–O187": 2.23, "Hf12–O74": 2.81, "Hf12–O214": 2.03, "Hf14–O50": 2.33, "Hf15–O85": 2.1, "Hf15–O115": 2.33, "Hf16–O187": 2.01, "Hf29–O211": 2.31, "Hf31–O170": 2.25, "Hf32–O85": 2.13, "Hf35–O55": 2.15, "Hf37–O186": 2.59, "Hf39–O105": 2.41, "O62–Ta226": 2.43, "O85–Ta226": 2.12, "O115–Ta226": 2.23, "Si138–Ta226": 2.58, "Si146–O170": 1.62, "O170–Ta226": 2.14, "O208–Ta226": 2.23}, "broken_bonds_angstrom": {"Hf5–O170": 5.37, "Hf5–O214": 3.77, "Hf7–O211": 3.12, "Hf9–O204": 3.26, "Hf11–O69": 3.1, "Hf12–O194": 3.62, "Hf15–O55": 3.57, "Hf20–O50": 2.95, "Hf28–O212": 3.16, "Hf31–O187": 5.02, "Hf32–O187": 4.13, "Hf35–O43": 3.35, "Hf37–O184": 3.42, "O85–Si146": 3.9, "Si138–O170": 4.21}}, {"eV_higher": 0.79, "net_spin_moment_mu_B": 1, "new_bonds_angstrom": {"Hf5–O187": 2.31, "Hf12–O214": 2.05, "Hf14–O50": 2.31, "Hf15–O85": 2.19, "Hf15–O115": 2.31, "Hf16–O187": 2.06, "Hf29–O211": 2.33, "Hf32–O85": 2.19, "Hf35–O55": 2.15, "Hf37–O186": 2.55, "Hf39–O105": 2.41, "O62–Ta226": 2.28, "O85–Ta226": 2.09, "O115–Ta226": 2.47, "Si138–Ta226": 2.7, "Si146–Ta226": 2.76, "O170–Ta226": 1.73}, "broken_bonds_angstrom": {"Hf5–O170": 5.09, "Hf5–O214": 3.71, "Hf7–O211": 3.09, "Hf9–O204": 3.24, "Hf11–O69": 3.13, "Hf12–O194": 3.58, "Hf15–O55": 3.58, "Hf20–O50": 2.98, "Hf28–O212": 3.14, "Hf31–O187": 4.88, "Hf32–O187": 4.05, "Hf35–O43": 3.35, "Hf37–O184": 3.41, "O85–Si146": 3.56, "Si138–O170": 3.01}}]}}], "to_add_to_HSE06's_formation_energies_eV": {"with Hf from amorphous HfO₂ that is in equilibrium with the element O": -10.39}, "agreement_of_the_functionals": {"formation_energies_of_one_sign": "6 of 6"}, "run_times": ["r²SCAN relaxation in our DFT code (225 atoms): 109 s on 16 vCPUs (AMD EPYC).", "search of the defect's forms with the learned potential PET-MAD, 2 runs (225 atoms): 195 to 206 s each on 16 vCPUs (AMD EPYC).", "r²SCAN single point with a search for lower states in our DFT code (225 atoms): 203 s on 16 vCPUs (AMD EPYC).", "r²SCAN rough single points on the proposed forms in our DFT code, 2 runs (225 atoms): 86 to 177 s each on 16 vCPUs (Intel Xeon 6975P-C).", "r²SCAN relaxation in our DFT code, 54 runs (225 atoms): 13 to 48 s each on one H100.", "relaxations with a learned potential, and not DFT, 10 runs (225 atoms): 9 to 19 s each on one shared H100.", "r²SCAN single point with a search for lower states in our DFT code, 10 runs (225 atoms): 15 to 25 s each on one H100.", "HSE06 relaxation in our DFT code (225 atoms): 633 s on 16 vCPUs (AMD EPYC).", "HSE06 single point with a search for lower states in our DFT code (225 atoms): 48 s on one H200.", "HSE06 relaxation in our DFT code, 18 runs (225 to 450 atoms): 21 to 199 s each on one H100.", "HSE06 single point with a search for lower states in our DFT code, 14 runs (225 atoms): 49 to 146 s each on one H100.", "HISS single point with a search for lower states in our DFT code, 6 runs (225 atoms): 67 to 110 s each on one H100.", "HISS single point with a search for lower states in our DFT code (225 atoms): 75 s on one H200.", "TASK single point with a search for lower states in our DFT code, 6 runs (225 atoms): 15 to 26 s each on one H100.", "TASK single point with a search for lower states in our DFT code (225 atoms): 191 s on 16 vCPUs (AMD EPYC)."]}